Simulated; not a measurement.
{"formula": "ZnPaMo2O8", "space_group": "I-4", "property": "magnetic ground state among collinear orders", "method": {"name": "r²SCAN+U (U = 2.7 eV on Mo)", "program": "dft", "known_error": "On oxides and halides with a U in our tests, it told rightly whether a magnet has a net moment or is an antiferromagnet in 158 of 184, missed measured ordered moments by 0.3 μB on average, and gave an order to 10 of 11 that really have none."}, "notes": ["The moments are spins alone, and a site's is that within a sphere whose radius is about 0.4 of its atom's shortest bond. That holds only a third to three quarters of a 4d or 5d ion's spin.", "A label such as Mo1 counts that element's sites, in the structure's order.", "The values with spin–orbit coupling rest on a further run, with no atom moved and the spins started along c. All the others leave it out.", "Few compounds of Pa have been made, so a missing competing phase is likelier than usual.", "The gap in r²SCAN+U may be too narrow, but a U on Mo or W can also open a gap in a crystal that is really a metal."], "caution": "Some of these results are doubtful; see the notes after them.", "structure": {"cell": {"a": 5.087, "c": 10.495}, "sites": [["Zn", "2a", 0, 0, 0], ["Pa", "2c", 0, 0.5, 0.25], ["Mo", "2b", 0, 0, 0.5], ["Mo", "2d", 0, 0.5, 0.75], ["O", "8g", 0.2082, 0.2427, 0.8474], ["O", "8g", 0.2128, 0.7641, 0.4072]], "relaxed_in": "r²SCAN+U (U = 2.7 eV on Mo)", "starting_structure": "a calculated one from the Alexandria database"}, "values": {"magnetic_order": "ferromagnetic", "kind_of_order_is_decided_in_this_method": true, "net_moment_μB_per_formula_unit": 3.0, "magnetisation_T": 0.26, "site_moments_μB": {"Pa": 0.08, "Mo1": 0.54, "Mo2": 1.06}, "with_spin_orbit": {"sizes_of_spin_moments_μB": {"Mo": {"from": 0.54, "to": 1.06}}, "net_spin_moment_μB_per_formula_unit": 2.99}, "without_it_on_the_same_k_points": {"sizes_of_spin_moments_μB": {"Mo": {"from": 0.54, "to": 1.06}}, "net_spin_moment_μB_per_formula_unit": 3.0}, "list_of_orders": [{"order": "parallel spins", "energy_meV_per_magnetic_atom": 0}, {"order": "spins opposed in 1/4 of the Mo1–Mo2 pairs at 3.65 Å and half of the Mo1–Mo1 pairs at 5.09 Å", "energy_meV_per_magnetic_atom": 5.1}, {"order": "spins opposed in half of the Mo1–Mo2 pairs at 3.65 Å and all of the Mo1–Mo1 pairs at 5.09 Å", "energy_meV_per_magnetic_atom": 8.5}, {"order": "spins opposed in all of the Mo1–Mo2 pairs at 3.65 Å and none of the Mo1–Mo1 pairs at 5.09 Å", "energy_meV_per_magnetic_atom": 19.2}]}, "ground_state": {"method": "r²SCAN+U", "program": "dft", "energy_above_hull_meV_per_atom": 136}, "notes_on_the_results": {"notes": ["By their coarse meshes of k-points, the list's energies can be several meV off.", "This is the lowest state found from seven collinear starts. The list's distances and energies, per Mo, are from rougher runs with fewer k-points, on the structure relaxed from parallel spins. With the full k-points, and relaxed only where that promised a gain, the best other state lies 5.1 meV per Mo higher. The list leaves out further states, from +10.5 up.", "The electrons with a U may settle in several states, and this is the lowest that a search found in this cell."]}}